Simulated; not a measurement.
{"series": "A free film of a compound in the phase wurtzite (P6₃mc) with (0001) faces, 10 layers of cations thick, at its crystal's own lattice, bare", "what_changes": "the compound", "about": "These values are gathered from the members' own records, and the series may have further members that aren't given here. A pair of members is compared in the methods that have both. The methods disagree on it if two put it in opposite orders, each by more than any stated margin, and it's otherwise too close to tell if one is within that margin. Signs are counted likewise. A percentage is null where the mean size is within the margin. Agreement between methods doesn't show that they're right.", "quantities": [{"quantity": "the film's energy over the compound's usual crystal, in meV per cation", "methods_and_checks": ["Single points, in VASP unless another code is named, on r²SCAN+rVV10 structures that the learned potential PET-MAD searched, at 0 K with static nuclei. One-shot HSE06 is HSE06's energy and levels on r²SCAN+rVV10's orbitals, without self-consistency. r²SCAN+rVV10's bare surface energies, as means over Wulff shapes, against 17 measured on oxides, nearly all by calorimetry on powders: 28% off on average (our mark is 25%), and 7 are too large in size; the changes between them are 79% off (mark 50%), and 37 of 49 go the right way. This missed our marks. The measurements disagree too: monoclinic ZrO2 has 3.45 J/m² by its heat of solution (Radha et al., 2009), and 1.93 by that of adsorbing water (Drazin and Castro, 2015). r²SCAN+rVV10's shifts of the outer atoms, against 18 from diffraction on TiO2, Al2O3, MgO and ZnO: 64% off on average (our mark is 40%), and 12 are too large in size; 16 of 18 have the right sign. This missed our marks. A search with twice the effort, from another seed, found a lower form, by over 0.02 J/m², in 0 of 40 bare films that keep their phase. The largest gain was 0.00 J/m², or 0% of their mean surface energy. The records give the forms so found, but a film with no such start may have missed as much."], "members": [{"member": "AlN", "note": "Its faces have over 11 μC/cm² of uncancelled charge. The relaxation of the film didn't fully settle, and a force of 0.03 eV/Å is left. The gap of the film is closed in r²SCAN+rVV10, so electrons may have moved between its faces or into empty states. Its k-mesh is then too coarse, so its energies and the vacuum's step are unsure, and no band edge is given.", "r²SCAN+rVV10": 431.7, "r²SCAN": 413.6, "PBEsol": 389.0, "LDA": 400.9}, {"member": "GaN", "note": "Its faces have over 11 μC/cm² of uncancelled charge. The relaxation of the film didn't fully settle, and a force of 0.04 eV/Å is left. The gap of the film is closed in r²SCAN+rVV10, so electrons may have moved between its faces or into empty states. Its k-mesh is then too coarse, so its energies and the vacuum's step are unsure, and no band edge is given.", "r²SCAN+rVV10": 391.0, "r²SCAN": 368.0, "PBEsol": 344.3, "LDA": 359.4}, {"member": "ZnO", "note": "Its faces have over 11 μC/cm² of uncancelled charge. The relaxation of the film didn't fully settle, and a force of 0.05 eV/Å is left. The gap of the film is closed in r²SCAN+rVV10, so electrons may have moved between its faces or into empty states. Its k-mesh is then too coarse, so its energies and the vacuum's step are unsure, and no band edge is given.", "r²SCAN+rVV10": 243.1, "r²SCAN": 226.6, "PBEsol": 203.0, "LDA": 210.4}], "agreement": {"margin": 3.0, "all methods": {"on_each_member's_sign": {"agree": 3, "disagree": 0}, "on_each_pair's_order": {"agree": 3, "disagree": 0}}, "r²SCAN against r²SCAN+rVV10": {"on_each_member's_sign": {"agree": 3, "disagree": 0}, "on_each_pair's_order": {"agree": 3, "disagree": 0}, "mean_difference": -19.2, "mean_absolute_difference_as_percent_of_the_mean_size": 5.4, "mean_absolute_difference_in_changes_between_members_as_percent_of_their_mean_size": 3.4}, "PBEsol against r²SCAN+rVV10": {"on_each_member's_sign": {"agree": 3, "disagree": 0}, "on_each_pair's_order": {"agree": 3, "disagree": 0}, "mean_difference": -43.2, "mean_absolute_difference_as_percent_of_the_mean_size": 12.2, "mean_absolute_difference_in_changes_between_members_as_percent_of_their_mean_size": 3.5}, "LDA against r²SCAN+rVV10": {"on_each_member's_sign": {"agree": 3, "disagree": 0}, "on_each_pair's_order": {"agree": 3, "disagree": 0}, "mean_difference": -31.7, "mean_absolute_difference_as_percent_of_the_mean_size": 8.9, "mean_absolute_difference_in_changes_between_members_as_percent_of_their_mean_size": 1.0}}}, {"quantity": "the vacuum's level beside the polarisation's negative face, over that beside its positive one, in eV", "methods_and_checks": ["Single points, in VASP unless another code is named, on r²SCAN+rVV10 structures that the learned potential PET-MAD searched, at 0 K with static nuclei. One-shot HSE06 is HSE06's energy and levels on r²SCAN+rVV10's orbitals, without self-consistency. It hasn't been checked against measurements. A search with twice the effort, from another seed, found a lower form, by over 0.02 J/m², in 0 of 40 bare films that keep their phase. The largest gain was 0.00 J/m², or 0% of their mean surface energy. The records give the forms so found, but a film with no such start may have missed as much."], "members": [{"member": "AlN", "note": "Its faces have over 11 μC/cm² of uncancelled charge. The relaxation of the film didn't fully settle, and a force of 0.03 eV/Å is left. The gap of the film is closed in r²SCAN+rVV10, so electrons may have moved between its faces or into empty states. Its k-mesh is then too coarse, so its energies and the vacuum's step are unsure, and no band edge is given.", "r²SCAN+rVV10": 2.41, "r²SCAN": 2.46, "PBEsol": 2.22, "LDA": 2.48}, {"member": "GaN", "note": "Its faces have over 11 μC/cm² of uncancelled charge. The relaxation of the film didn't fully settle, and a force of 0.04 eV/Å is left. The gap of the film is closed in r²SCAN+rVV10, so electrons may have moved between its faces or into empty states. Its k-mesh is then too coarse, so its energies and the vacuum's step are unsure, and no band edge is given.", "r²SCAN+rVV10": 2.11, "r²SCAN": 1.58, "PBEsol": 1.92, "LDA": 2.18}, {"member": "ZnO", "note": "Its faces have over 11 μC/cm² of uncancelled charge. The relaxation of the film didn't fully settle, and a force of 0.05 eV/Å is left. The gap of the film is closed in r²SCAN+rVV10, so electrons may have moved between its faces or into empty states. Its k-mesh is then too coarse, so its energies and the vacuum's step are unsure, and no band edge is given.", "r²SCAN+rVV10": 3.43, "r²SCAN": 3.95, "PBEsol": 3.54, "LDA": 3.7}], "agreement": {"margin": 0.05, "all methods": {"on_each_member's_sign": {"agree": 3, "disagree": 0}, "on_each_pair's_order": {"agree": 3, "disagree": 0}}, "r²SCAN against r²SCAN+rVV10": {"on_each_member's_sign": {"agree": 3, "disagree": 0}, "on_each_pair's_order": {"agree": 3, "disagree": 0}, "mean_difference": 0.0133, "mean_absolute_difference_as_percent_of_the_mean_size": 13.8, "mean_absolute_difference_in_changes_between_members_as_percent_of_their_mean_size": 79.5}, "PBEsol against r²SCAN+rVV10": {"on_each_member's_sign": {"agree": 3, "disagree": 0}, "on_each_pair's_order": {"agree": 3, "disagree": 0}, "mean_difference": -0.09, "mean_absolute_difference_as_percent_of_the_mean_size": 6.2, "mean_absolute_difference_in_changes_between_members_as_percent_of_their_mean_size": 22.7}, "LDA against r²SCAN+rVV10": {"on_each_member's_sign": {"agree": 3, "disagree": 0}, "on_each_pair's_order": {"agree": 3, "disagree": 0}, "mean_difference": 0.137, "mean_absolute_difference_as_percent_of_the_mean_size": 5.2, "mean_absolute_difference_in_changes_between_members_as_percent_of_their_mean_size": 15.2}}}, {"quantity": "the polar shift in the film's middle, as a percentage of the crystal's", "methods_and_checks": ["Single points, in VASP unless another code is named, on r²SCAN+rVV10 structures that the learned potential PET-MAD searched, at 0 K with static nuclei. One-shot HSE06 is HSE06's energy and levels on r²SCAN+rVV10's orbitals, without self-consistency. It hasn't been checked against measurements. A search with twice the effort, from another seed, found a lower form, by over 0.02 J/m², in 0 of 40 bare films that keep their phase. The largest gain was 0.00 J/m², or 0% of their mean surface energy. The records give the forms so found, but a film with no such start may have missed as much."], "members": [{"member": "AlN", "note": "Its faces have over 11 μC/cm² of uncancelled charge. The relaxation of the film didn't fully settle, and a force of 0.03 eV/Å is left. The gap of the film is closed in r²SCAN+rVV10, so electrons may have moved between its faces or into empty states. Its k-mesh is then too coarse, so its energies and the vacuum's step are unsure, and no band edge is given.", "r²SCAN+rVV10": 91.0}, {"member": "GaN", "note": "Its faces have over 11 μC/cm² of uncancelled charge. The relaxation of the film didn't fully settle, and a force of 0.04 eV/Å is left. The gap of the film is closed in r²SCAN+rVV10, so electrons may have moved between its faces or into empty states. Its k-mesh is then too coarse, so its energies and the vacuum's step are unsure, and no band edge is given.", "r²SCAN+rVV10": 95.0}, {"member": "ZnO", "note": "Its faces have over 11 μC/cm² of uncancelled charge. The relaxation of the film didn't fully settle, and a force of 0.05 eV/Å is left. The gap of the film is closed in r²SCAN+rVV10, so electrons may have moved between its faces or into empty states. Its k-mesh is then too coarse, so its energies and the vacuum's step are unsure, and no band edge is given.", "r²SCAN+rVV10": 88.0}]}]}